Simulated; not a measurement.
{"formula": "ScMg2Ir", "space_group": "Cmcm", "property": "Bader charges", "method": {"name": "r²SCAN, with Bader's analysis of the density", "program": "our DFT code", "known_error": "In our tests on over 100 crystals, our DFT code's and VASP's mean charges of an element differed by 0.01 e in the median, and by about 0.3 e at most, in perchlorates, where our DFT code's match a calculation with all the electrons."}, "notes": ["A Bader charge is not an oxidation state: in a salt it's usually smaller, and in an alloy it also counts how the atoms share the space.", "Our own script averages the atoms' charges, and gives any maximum of the density on a bond between two like atoms of a non-metal or metalloid to those atoms.", "Electrons between the atoms, as in an electride, count as an atom's unless the density has a maximum there.", "The values leave out spin–orbit coupling."], "values": {"mean_charges_e": {"Sc": 1.46, "Mg": 1.4, "Ir": -4.26}, "mean_basin_volumes_Å3": {"Sc": 13.2, "Mg": 7.8, "Ir": 49.5}}, "structure": {"cell": {"a": 4.192, "b": 8.844, "c": 8.446}, "sites": [["Sc", "4c", 0, 0.0427, 0.25], ["Mg", "8f", 0, 0.3418, 0.065], ["Ir", "4c", 0, 0.7319, 0.25]], "relaxed_in": "r²SCAN", "starting_structure": "a calculated one from the Alexandria database"}, "ground_state": {"method": "r²SCAN", "program": "our DFT code", "energy_above_hull_meV_per_atom": 68, "magnetic_order": "none"}, "run_times": {"this_property": ["Our DFT code, r²SCAN single point with Bader charges (8 atoms, 576 k-points): 28 s on 4 vCPUs (AMD EPYC)."]}}